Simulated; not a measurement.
{"material": "amorphous Al₀.₆Dy₀.₄O₁.₅ on GaN", "family": "amorphous insulators on GaN and silicon carbide", "design": {"channel": "GaN", "host": "Al", "guest": "Dy", "share": 0.4, "nitrogen": 0}, "what": "one cell of amorphous Al₀.₆Dy₀.₄O₁.₅", "formula": "Al26Dy18O66", "method": "Quenched from the melt with the learned potential PET-MAD, which also gave the vibrations, and relaxed with its cell in r²SCAN (our DFT code). The gap with vibrations is from one snapshot, so its difference from the gap at rest is noisy. A gap is at Γ. It passes over one filled level for every 20 anions, and up to as many empty ones that are spread over fewer than ten atoms. The optical permittivity is from r²SCAN in VASP.", "check_against_measurements": {"summary": "Barriers for holes were compared with 18 photoemission values from three groups, mostly of simple oxides on GaN. A change of insulator within one group's values was 0.63 eV off, against 1.03 eV for predicting no change, but among the metal oxides alone it was hardly better than predicting no change. Barriers for electrons failed the same check (1.6 eV off, no better than no change), and oxynitrides, the interface's own dipole and the other properties are unchecked.", "properties": {"barrier for holes": {"bar": "missed, with an error in a change of 0.63 eV, where 0.5 was allowed and predicting no change gives 1.03", "least_change_taken_as_resolved": "0.65 eV"}}, "failed": {"barrier for electrons": "an error in a change of 1.63 eV, against a bar of 0.50 and 1.60 for predicting no change"}}, "known_limit": "Against 12 measured cases on GaN and SiC, ten of this method's conduction edges were within about 0.8 eV, as often high as low. MgO's was about 3 eV too low, and that of an oxide of Al and Ti 1.5 eV too high. So a change in the barrier for electrons between insulators was no better than predicting none. Where our DFT code holds a lanthanide's 4f shell in the core, it uses pslibrary's PAW files with an added f projector. That projector was set by agreement with VASP, so a repeat in VASP isn't wholly independent.", "caveats": ["The learned potential treated Dy as Y. DFT has Dy with its 4f shell in the core, so the edges leave out any 4f levels.", "By our own rule, a cell is partly crystallised if its cations' strongest Bragg peak is over half a perfect crystal's. Glassy ones have 0.15 to 0.4 of it, and some lie between.", "The hybrid's gaps of these glasses can miss those of real films by about 2 eV either way. Silica's is 9.9 eV against a measured 8.9 (Afanas'ev and Stesmans, 2000), and MgO's barriers on GaN are 2.3 eV for holes and 0.1 for electrons, against a measured 1.2 and 2.8 (Supardan and colleagues, 2019)."], "quench_ps": 14.1, "partly_crystallised": false, "density_g_cm3": 5.276, "optical_permittivity_zz": 3.036, "gap_ev": {"r2scan": 4.378, "hse06": 5.436, "dielectric_dependent_pbe0": 6.939, "dielectric_dependent_pbe0_with_vibrations": 6.642}, "cations": {"Al": {"anions_around": 4.192, "median_bond_angstrom": 1.774}, "Dy": {"anions_around": 6.556, "median_bond_angstrom": 2.302}}, "largest_force_left_ev_angstrom": 0.047, "structure_from_learned_potential": {"lattice_angstrom": [[11.365, 0.0, 0.0], [0.0, 11.365, 0.0], [0.0, 0.0, 11.365]], "sites_fractional": [["O", 0.4684, 0.8108, 0.293], ["Al", 0.0623, 0.6573, 0.3072], ["O", 0.0556, 0.9828, 0.277], ["O", 0.5276, 0.6993, 0.1001], ["Al", 0.9539, 0.2004, 0.1361], ["O", 0.5189, 0.5571, 0.3263], ["Al", 0.7308, 0.8349, 0.5261], ["O", 0.7665, 0.4275, 0.0013], ["O", 0.5228, 0.4296, 0.0147], ["Al", 0.1282, 0.9542, 0.8929], ["O", 0.339, 0.5541, 0.0347], ["Dy", 0.4654, 0.8568, 0.5221], ["O", 0.647, 0.288, 0.8542], ["Dy", 0.8595, 0.5396, 0.5129], ["O", 0.1272, 0.2998, 0.3324], ["O", 0.0273, 0.3317, 0.8098], ["O", 0.9049, 0.5868, 0.8253], ["Dy", 0.4927, 0.6181, 0.9202], ["Al", 0.5027, 0.1351, 0.3885], ["O", 0.1514, 0.7755, 0.2521], ["O", 0.6497, 0.1959, 0.3795], ["Al", 0.0369, 0.4198, 0.2872], ["Al", 0.8778, 0.0293, 0.9121], ["O", 0.456, 0.599, 0.5824], ["Dy", 0.7065, 0.0845, 0.1867], ["O", 0.5817, 0.8118, 0.8926], ["O", 0.6221, 0.2313, 0.111], ["O", 0.5219, 0.0639, 0.5235], ["Al", 0.4319, 0.9394, 0.2147], ["Al", 0.9993, 0.4775, 0.7535], ["O", 0.3624, 0.3125, 0.1566], ["O", 0.7236, 0.6733, 0.2356], ["Dy", 0.2787, 0.7344, 0.0862], ["O", 0.2561, 0.4525, 0.5739], ["O", 0.6601, 0.5753, 0.8155], ["Dy", 0.7367, 0.7778, 0.7824], ["O", 0.8686, 0.1686, 0.2727], ["Dy", 0.2456, 0.7146, 0.7381], ["O", 0.7638, 0.9774, 0.4701], ["Al", 0.6995, 0.1162, 0.5115], ["O", 0.0371, 0.9246, 0.5291], ["Al", 0.8, 0.2879, 0.362], ["Al", 0.643, 0.3329, 0.9989], ["O", 0.7101, 0.3847, 0.2748], ["O", 0.8392, 0.4068, 0.6867], ["O", 0.6961, 0.8909, 0.1165], ["O", 0.8594, 0.1046, 0.0493], ["Dy", 0.4173, 0.9412, 0.8543], ["Al", 0.384, 0.4779, 0.6541], ["O", 0.8361, 0.2043, 0.5012], ["O", 0.8496, 0.7576, 0.6014], ["O", 0.1905, 0.0897, 0.4159], ["O", 0.6267, 0.737, 0.4515], ["Al", 0.5669, 0.6914, 0.2569], ["Dy", 0.9152, 0.2275, 0.6917], ["O", 0.2871, 0.9842, 0.2246], ["O", 0.021, 0.4913, 0.5982], ["O", 0.1346, 0.6987, 0.5756], ["O", 0.5119, 0.0954, 0.7811], ["O", 0.1074, 0.8342, 0.7987], ["O", 0.2505, 0.0434, 0.8647], ["O", 0.5241, 0.0468, 0.2674], ["Dy", 0.2232, 0.267, 0.5063], ["Al", 0.1996, 0.9444, 0.3475], ["O", 0.4003, 0.2468, 0.3786], ["O", 0.2573, 0.3716, 0.9367], ["Al", 0.5731, 0.8368, 0.0429], ["Al", 0.2227, 0.5258, 0.9175], ["Al", 0.5649, 0.5915, 0.4734], ["O", 0.1023, 0.1755, 0.0884], ["O", 0.13, 0.558, 0.797], ["O", 0.797, 0.6639, 0.0098], ["O", 0.2883, 0.8908, 0.4615], ["O", 0.3204, 0.152, 0.6266], ["O", 0.1277, 0.882, 0.031], ["Al", 0.1446, 0.5493, 0.5289], ["Dy", 0.5235, 0.363, 0.2604], ["Al", 0.6539, 0.1525, 0.7873], ["Dy", 0.6503, 0.4087, 0.6929], ["O", 0.9586, 0.6968, 0.4147], ["O", 0.0682, 0.1698, 0.593], ["O", 0.9341, 0.8019, 0.1332], ["Dy", 0.9816, 0.0817, 0.4302], ["O", 0.3438, 0.7612, 0.9074], ["O", 0.453, 0.93, 0.0607], ["O", 0.6735, 0.4964, 0.5229], ["O", 0.1336, 0.5353, 0.3758], ["O", 0.4645, 0.3431, 0.6558], ["Al", 0.3718, 0.4023, 0.0369], ["Al", 0.4712, 0.177, 0.6477], ["Al", 0.0002, 0.7776, 0.5412], ["Dy", 0.1485, 0.2166, 0.9048], ["O", 0.794, 0.0973, 0.8003], ["O", 0.9579, 0.3518, 0.1597], ["O", 0.6348, 0.8598, 0.6462], ["O", 0.3583, 0.5453, 0.7947], ["O", 0.8594, 0.877, 0.8912], ["O", 0.6503, 0.202, 0.6378], ["Al", 0.7821, 0.5467, 0.9084], ["Al", 0.7886, 0.7654, 0.1303], ["O", 0.9047, 0.4102, 0.3805], ["O", 0.3541, 0.8737, 0.6831], ["Al", 0.0582, 0.8772, 0.1693], ["Dy", 0.9938, 0.727, 0.9402], ["Dy", 0.8213, 0.4988, 0.1748], ["Dy", 0.2057, 0.997, 0.6093], ["O", 0.1412, 0.6319, 0.0087], ["Dy", 0.2381, 0.1831, 0.2293], ["O", 0.997, 0.5608, 0.2098], ["O", 0.021, 0.0654, 0.8648]]}, "structure_after_r2scan": {"lattice_angstrom": [[11.498, 0.041, -0.004], [0.041, 10.932, 0.006], [-0.004, 0.006, 11.725]], "sites_fractional": [["O", 0.4443, 0.7807, 0.2413], ["Al", 0.0586, 0.6642, 0.318], ["O", 0.069, 0.0046, 0.2708], ["O", 0.5547, 0.6868, 0.073], ["Al", 0.954, 0.1967, 0.1403], ["O", 0.5294, 0.547, 0.3117], ["Al", 0.7268, 0.8327, 0.5282], ["O", 0.7569, 0.4233, 0.0072], ["O", 0.5102, 0.4224, 0.9877], ["Al", 0.1281, 0.9532, 0.9006], ["O", 0.3367, 0.5619, 0.0341], ["Dy", 0.4626, 0.8291, 0.5416], ["O", 0.65, 0.2863, 0.8491], ["Dy", 0.8628, 0.5352, 0.5222], ["O", 0.12, 0.2919, 0.3366], ["O", 0.0203, 0.3291, 0.8097], ["O", 0.9045, 0.5831, 0.8354], ["Dy", 0.4865, 0.6164, 0.9072], ["Al", 0.5036, 0.1181, 0.3896], ["O", 0.1474, 0.7875, 0.2645], ["O", 0.6458, 0.1928, 0.379], ["Al", 0.0314, 0.4205, 0.2951], ["Al", 0.8749, 0.0307, 0.9156], ["O", 0.4552, 0.6122, 0.5444], ["Dy", 0.7078, 0.085, 0.1856], ["O", 0.5786, 0.8208, 0.8809], ["O", 0.6122, 0.2295, 0.107], ["O", 0.5247, 0.0607, 0.5258], ["Al", 0.4376, 0.9348, 0.2024], ["Al", 0.0061, 0.4828, 0.7655], ["O", 0.3644, 0.315, 0.1609], ["O", 0.7201, 0.6771, 0.2316], ["Dy", 0.2822, 0.7506, 0.0924], ["O", 0.2569, 0.4612, 0.5723], ["O", 0.6665, 0.5788, 0.8203], ["Dy", 0.7377, 0.778, 0.7808], ["O", 0.8677, 0.164, 0.2719], ["Dy", 0.2401, 0.7079, 0.7516], ["O", 0.7639, 0.9752, 0.4755], ["Al", 0.7013, 0.117, 0.5099], ["O", 0.0324, 0.9359, 0.5331], ["Al", 0.8001, 0.2858, 0.3616], ["Al", 0.6348, 0.3282, 0.9912], ["O", 0.7138, 0.3783, 0.2703], ["O", 0.8358, 0.405, 0.6754], ["O", 0.6942, 0.8966, 0.1056], ["O", 0.8572, 0.1081, 0.0502], ["Dy", 0.4124, 0.9474, 0.8518], ["Al", 0.3943, 0.4895, 0.6271], ["O", 0.8363, 0.2055, 0.4966], ["O", 0.8467, 0.7551, 0.6059], ["O", 0.2003, 0.082, 0.4184], ["O", 0.6259, 0.7463, 0.4447], ["Al", 0.5638, 0.6769, 0.2256], ["Dy", 0.9169, 0.2245, 0.6843], ["O", 0.2952, 0.9818, 0.2223], ["O", 0.0264, 0.5026, 0.6166], ["O", 0.1326, 0.7114, 0.5882], ["O", 0.5136, 0.0957, 0.7709], ["O", 0.1013, 0.8268, 0.8165], ["O", 0.2473, 0.0477, 0.8753], ["O", 0.5341, 0.0268, 0.2725], ["Dy", 0.2309, 0.2684, 0.5028], ["Al", 0.2105, 0.9347, 0.3424], ["O", 0.4005, 0.2336, 0.3733], ["O", 0.2427, 0.3741, 0.9612], ["Al", 0.5776, 0.8386, 0.0278], ["Al", 0.1969, 0.5286, 0.964], ["Al", 0.575, 0.5934, 0.4517], ["O", 0.0998, 0.1754, 0.0902], ["O", 0.13, 0.5595, 0.8325], ["O", 0.8112, 0.6577, 0.0218], ["O", 0.2988, 0.8785, 0.4559], ["O", 0.323, 0.1492, 0.6227], ["O", 0.1276, 0.8868, 0.0393], ["Al", 0.142, 0.5584, 0.5348], ["Dy", 0.5276, 0.3454, 0.2626], ["Al", 0.6567, 0.148, 0.7788], ["Dy", 0.6512, 0.4124, 0.6918], ["O", 0.9602, 0.7023, 0.4264], ["O", 0.074, 0.1836, 0.5847], ["O", 0.9296, 0.8187, 0.1417], ["Dy", 0.9945, 0.0963, 0.4253], ["O", 0.3358, 0.7647, 0.9118], ["O", 0.4561, 0.9334, 0.0522], ["O", 0.6757, 0.5019, 0.5225], ["O", 0.1276, 0.5368, 0.3874], ["O", 0.4711, 0.3464, 0.6312], ["Al", 0.3705, 0.4022, 0.0402], ["Al", 0.4734, 0.1743, 0.6381], ["Al", 0.9944, 0.785, 0.5496], ["Dy", 0.1396, 0.2178, 0.9118], ["O", 0.7958, 0.0915, 0.7987], ["O", 0.9598, 0.3534, 0.1662], ["O", 0.6319, 0.85, 0.6464], ["O", 0.3851, 0.5622, 0.7594], ["O", 0.855, 0.8725, 0.8999], ["O", 0.6582, 0.2016, 0.6358], ["Al", 0.7817, 0.5455, 0.9169], ["Al", 0.7887, 0.7703, 0.1305], ["O", 0.9039, 0.4082, 0.3862], ["O", 0.3474, 0.8684, 0.6883], ["Al", 0.0568, 0.8889, 0.1726], ["Dy", 0.9916, 0.7274, 0.9518], ["Dy", 0.821, 0.4986, 0.1741], ["Dy", 0.2111, 0.9896, 0.5946], ["O", 0.1298, 0.6374, 0.049], ["Dy", 0.2338, 0.1818, 0.229], ["O", 0.9902, 0.5669, 0.226], ["O", 0.0178, 0.0635, 0.8732]]}, "run_times": ["r²SCAN and HSE06 on the channel's crystal in our DFT code (4 atoms): 11 s on 16 vCPUs (Intel Xeon).", "melt, quench and vibrations of the glass with PET-MAD, 6 runs (110 atoms): 1,160 to 1,350 s each on 4 vCPUs (Intel Xeon).", "r²SCAN relaxation of the glass in our DFT code, 6 runs (110 atoms): 170 to 516 s each on 16 vCPUs (Intel Xeon).", "levels of the glass in our DFT code, once with HSE06 and twice with dielectric-dependent PBE0, 6 runs (110 atoms): 285 to 752 s each on 16 vCPUs (Intel Xeon).", "melt and quench of the insulator on the channel with PET-MAD, 10 runs (297 atoms): 552 to 1,743 s each on 16 vCPUs (AMD EPYC, Intel Xeon).", "r²SCAN relaxation of the stack in our DFT code, 10 runs (387 atoms): 544 to 1,242 s each on 16 vCPUs (Intel Xeon)."]}